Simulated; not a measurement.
{"step": "IrH(PF3)3* → IrH(PF3)2* + PF3*", "face": "IrAl(110)", "about": "Part of a network of reactions for the thermal atomic layer deposition of IrAl on itself. The slab was cut from the crystal at rev-vdW-DF2's lattice (a = 3.006 Å), and is 6.5 Å thick, with its lowest 50% of atoms held and Al and Ir outermost. In rev-vdW-DF2 it had the lowest surface energy, by only 1 to 3%, of 8 endings of 5 low-index faces that aren't polar, each in its smallest cell, at chemical potentials midway between those of the film's equilibria with its two neighbouring solids. In rev-vdW-DF2's tests of this slab with Cl, CO and an adatom, a finer k-mesh than the energies' moved an energy of adsorption by up to 0.04 eV (2.2%), a wider cell (where the site was the same) by 0.02 eV (1.0%), and more held layers by 0.08 eV (4.1%), where the percentages are of those energies' mean size.", "method": "Plane-wave PAW DFT in our DFT code. rev-vdW-DF2 made the structures and vibrations, from starts that learned potentials proposed, and r²SCAN+rVV10, optB88-vdW and RPBE are single points on those structures. optB88-vdW is close kin to rev-vdW-DF2, so their agreement shows little, and RPBE has no dispersion, so it binds large fragments too weakly. A star marks what is adsorbed. Each fragment is alone in its cell on a clean face, where a film that grows is crowded and rough. Energies are electronic, with no zero-point energy unless they say so. The slab is Al56Ir56, with its lowest 56 atoms held, in a cell of 1.79 nm² by 25 Å, with a dipole correction. Its k-mesh is 2×2 shifted for structures and 2×2 shifted for energies, which are extrapolated from a Gaussian smearing of 0.2 eV. Each energy had a search for lower electronic states. rev-vdW-DF2's also tested for a magnet, and the other methods have spin only where it found one. Wavenumbers are with the slab held still, so by the reduced mass the stretch of a bond to one of its atoms is too low, by up to about half where that atom is much the lighter. Reactants and products are each at their lowest found, and apart, from runs that aren't among those timed here. Atoms count as bonded within 1.22 times the sum of their covalent radii plus 0.1 Å, and hollows of different stacking aren't told apart.", "search": "The learned potential PET-MAD began 18 scans and 40 guesses with the bonds half made, and refined the lowest, which it also tried at 24 other places. Another learned potential climbed from 32 copies of the lowest tops. DFT tried 3 of the lowest paths, and a lower one may exist. Moves between sites and conformers are taken to be faster than the step. One calculator jumped between all these structures, which is the likely cause of any warning on its trajectory's energy.", "known_errors": ["Against 15 barriers of small molecules on Ru, Rh, Ir and NiAl, derived from measurements (three are those of functionals that match molecular beams, one of them RPBE), the mean absolute error was 0.41 eV (46% of the mean size) in rev-vdW-DF2, 0.50 (55%) in r²SCAN+rVV10, 0.35 (39%) in optB88-vdW and 0.16 (18%) in RPBE. On average rev-vdW-DF2 put the 7 from the gas 0.56 eV (77%) too low, the 5 splittings on the surface 0.29 eV (31%) too low and the 3 recombinations 0.28 eV (22%) too high. In rev-vdW-DF2, 29 differences between them of over 0.2 eV (0.87 on average) were 58% off, and 86% had the right sign. So rev-vdW-DF2 missed our pass mark (0.2 eV and 25%, with differences under 50% off and 85% right in sign). RPBE met it. Trends between faces are barely tested. No measured case had a halogen, a precursor or a large ligand, or was on Mo or a silicide.", "In all 26 whole reactions that were checked against tabulated enthalpies (of metal halides, carbonyls and RuO₄), all four methods put the way from the gaseous precursor to the film too far uphill, by a mean 1.6 to 1.9 eV a molecule (47% to 57% of the mean size). Their spread doesn't show this error, and how it's shared among the steps is unknown.", "A random 162 steps were searched again on PET-MAD alone, about three times as hard and from another seed. In rev-vdW-DF2 its top was over 0.1 eV lower (about 14% of a typical barrier) in 24, and that much higher in 11. Only 10 of the lower ones were converged saddles that lead to the products, and those were at most 0.5 eV lower.", "As a test of the program alone, VASP made r²SCAN+rVV10 single points on the same structures for 1099 steps of smaller fragments without spin. Its barriers differed from our DFT code's by a mean 0.004 eV (0.6% of their mean size), and by at most 0.03."], "outcome": "The top is a saddle that was converged on DFT's forces, with a negative curvature along its mode. DFT relaxations from its two sides gave the structures before and after it. Those could stop at 0.05 eV/Å, so either may be a shelf and no true minimum.", "top_above_the_reactants_eV": {"r²SCAN+rVV10": 1.08, "optB88-vdW": 0.72, "RPBE": 0.5}, "reaction_energy_eV": {"r²SCAN+rVV10": -0.89, "optB88-vdW": -0.79, "RPBE": -1.17, "signs": "agree"}, "rates": {"about": "By transition-state theory, at kT/h over the highest in free energy of the top and the two sides, with no tunnelling, diffusion or count of equivalent paths. Where two fragments meet, a constant is per site, and is to be multiplied by both coverages. The adsorbate's atoms vibrate harmonically on a rigid slab, with imaginary modes and those under 50 cm⁻¹ raised to that, which understates the entropy of what is loosely bound.", "°C": [200, 300, 400], "forward": {"rev-vdW-DF2_zero_point_change_to_the_top_eV": -0.01, "rev-vdW-DF2_prefactor_over_the_top_at_300_°C_per_s": "3.7e+13", "log10_rate_constant_per_s": {"rev-vdW-DF2": [4.9, 6.4, 7.5], "r²SCAN+rVV10": [2.1, 4.1, 5.5], "optB88-vdW": [5.9, 7.3, 8.2], "RPBE": [8.3, 9.2, 9.9], "range": [6.2, 5.1, 4.4], "range_without_RPBE": [3.8, 3.2, 2.7]}}, "backward": {"rev-vdW-DF2_zero_point_change_to_the_top_eV": -0.04, "rev-vdW-DF2_prefactor_over_the_top_at_300_°C_per_s": "1.7e+13", "log10_rate_constant_per_s": {"rev-vdW-DF2": [-3.8, -0.8, 1.3], "r²SCAN+rVV10": [-7.4, -3.7, -1.2], "optB88-vdW": [-2.5, 0.3, 2.3], "RPBE": [-4.2, -1.1, 1.1], "range": [4.9, 4.0, 3.5], "range_without_RPBE": [4.9, 4.0, 3.5]}}}, "in_rev-vdW-DF2": {"apart": {"IrH(PF3)3*": "Ir to 2 Al and 2 Ir; P to 1 Ir; H to 1 Ir", "IrH(PF3)2*": "Ir to 1 Al and 2 Ir; H to 1 Ir", "PF3*": "P to 1 Ir"}, "along_the_path": {"before": {"eV_against_the_top_on_the_structures_mesh": -0.36, "parting_Ir1–P11_Å": 2.25, "bonded": "Ir to 1 Al and 2 Ir; H to 1 Ir"}, "top": {"eV_against_the_top_on_the_structures_mesh": 0.0, "parting_Ir1–P11_Å": 2.91, "bonded": "Ir to 1 Al and 2 Ir; H to 1 Ir"}, "after": {"eV_against_the_top_on_the_structures_mesh": -0.03, "parting_Ir1–P11_Å": 3.28, "bonded": "Ir to 1 Al and 2 Ir; P to 1 Al; H to 1 Ir"}}, "at_the_top": {"bonds_to_the_slab_Å": {"Ir1–Al(s)": [2.59], "Ir1–Ir(s)": [2.74, 2.79], "H14–Ir(s)": [1.7]}, "own_bonds_Å": {"Ir1–P3": 2.17, "F2–P3": 1.58, "P3–F4": 1.59, "P3–F5": 1.57, "Ir1–P7": 2.17, "F6–P7": 1.58, "P7–F8": 1.57, "P7–F9": 1.57, "Ir1–P11": 2.91, "F10–P11": 1.59, "P11–F12": 1.6, "P11–F13": 1.59, "Ir1–H14": 1.88}, "bader_charge_e": -0.59, "bader_charges_e": {"Ir1": -0.49, "F2": -0.79, "P3": 2.46, "F5": -0.8, "F6": -0.81, "P7": 2.47, "F8": -0.79, "F9": -0.79, "F10": -0.8, "P11": 2.29, "F12": -0.8, "F13": -0.79}, "work_function_eV": {"clean": 5.18, "with_it": 5.41}, "d_band_centre_of_the_bonded_atoms_when_clean_eV": -1.7, "largest_move_of_a_slab_atom_Å": 0.19, "wavenumbers_cm-1": "41i 25 28 31 37 45 50 51 57 67 67 73 95 109 118 201 205 223 225 255 274 314 333 342 352 367 373 445 449 497 511 758 779 791 795 813 816 833 842 861 977 1622", "structure_Å": "Ir1 0.00 0.00 2.10; F2 1.80 0.54 4.71; P3 1.68 0.85 3.17; F4 3.18 0.49 2.81; F5 1.84 2.42 3.27; F6 -1.44 -2.69 3.22; P7 -0.47 -1.49 3.61; F8 0.72 -2.35 4.17; F9 -1.13 -1.13 5.00; F10 -3.04 1.00 3.55; P11 -1.85 1.98 3.17; F12 -2.63 3.35 3.37; F13 -1.10 2.02 4.57; H14 -1.72 -0.48 1.52; Al(s) 0.99 -1.44 0.18; Ir(s) 0.90 1.23 -0.18; Ir(s) -1.54 -0.51 -0.17"}}, "notes": ["Whatever has over nine atoms other than H is in a wider cell than the rest. Each energy is taken against its own cell's clean slab."], "run_times": ["a search for a fragment's poses with the learned potential PET-MAD (126 atoms): 1,109 s on 16 vCPUs (AMD EPYC).", "a search for a step's saddles with the learned potential PET-MAD (126 atoms): 2,027 s on 16 vCPUs (AMD EPYC).", "rev-vdW-DF2 search for a saddle and its ends in our DFT code, with the learned potential PET-MAD choosing the steps, 2 runs (126 atoms): 1,209 to 1,301 s each on 16 vCPUs (AMD EPYC).", "rev-vdW-DF2 relaxation of a slab in our DFT code (112 atoms): 81 s on 16 vCPUs (AMD EPYC).", "rev-vdW-DF2 single point on a slab in our DFT code, with a search for lower electronic states, 3 runs (112 to 126 atoms): 57 to 543 s each on 16 vCPUs (AMD EPYC, Intel Xeon).", "r²SCAN+rVV10 single point on a slab in our DFT code, with a search for lower electronic states, 2 runs (112 to 126 atoms): 245 to 397 s each on 16 vCPUs (AMD EPYC, Intel Xeon).", "optB88-vdW single point on a slab in our DFT code, with a search for lower electronic states, 2 runs (112 to 126 atoms): 67 to 75 s each on 16 vCPUs (AMD EPYC).", "RPBE single point on a slab in our DFT code, with a search for lower electronic states, 2 runs (112 to 126 atoms): 49 to 50 s each on 16 vCPUs (AMD EPYC).", "searches for saddles and their ends with a learned potential, and not DFT (126 atoms): 12 s on one shared H100.", "rev-vdW-DF2 force constants of an adsorbate by finite differences in our DFT code, 3 runs (126 atoms): 952 to 1,629 s each on 16 vCPUs (AMD EPYC, Intel Xeon)."]}